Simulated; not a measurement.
{"formula": "CuHF3", "space_group": "P2_1/c", "property": "a calculation that gave no result", "of": {"calculation": "magnetocrystalline anisotropy", "settings": {"functional": "r2SCAN", "self-consistent": false}}, "method": {"name": "magnetocrystalline anisotropy, for the crystal as relaxed in r²SCAN+U (U = 3 eV on Cu)", "program": "dft"}, "notes": ["The remaining notes are on the crystal's structure and ground state.", "In our tests on five chlorides and bromides, the gap in r²SCAN with a U was up to 1.5 eV too narrow. We have tested no fluoride, whose gap may be several eV too narrow.", "r²SCAN+U can choose the wrong magnetic order, or give one to a crystal that really has none."], "structure": {"cell": {"a": 5.361, "b": 5.568, "c": 6.935, "beta": 92.93}, "sites": [["Cu", "4e", 0.1039, 0.242, 0.0958], ["H", "4e", 0.4094, 0.7321, 0.4021], ["F", "4e", 0.0926, 0.1031, 0.3469], ["F", "4e", 0.2248, 0.615, 0.4627], ["F", "4e", 0.4463, 0.1668, 0.6514]], "relaxed_in": "r²SCAN+U (U = 3 eV on Cu)", "starting_structure": "a calculated one from the Alexandria database"}, "ground_state": {"method": "r²SCAN+U", "program": "dft", "energy_above_hull_meV_per_atom": 22, "magnetic_order": "antiferromagnetic"}, "notes_on_the_results": {"notes": ["The anisotropy is not settled, since second variation couldn't be solved, and self-consistent runs alone aren't made for an order of so low a symmetry. The finest k-mesh has 54 points, with a smearing of 0.05 eV."]}, "run_times": {"this_calculation": ["r²SCAN single point with force-theorem magnetic anisotropy, stopped by an error (20 atoms, 54 k-points, spin-polarised): 57 s on 16 vCPUs (Intel Xeon).", "r²SCAN single point (20 atoms, 54 k-points, spin-polarised): 42 s on 4 vCPUs (AMD EPYC).", "pymatgen, Ewald sums of magnetic dipoles: 1 s on 4 vCPUs (Intel Xeon).", "Together these used 18 vCPU-minutes."]}}